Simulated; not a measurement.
{"guest": "H", "face": "Ir(111)", "about": "H on the face and between the atoms under it. That bears on whether it gathers at the face of a growing film of Ir, or is buried in it. The face was cut from the crystal with a = 3.86 Å.", "coverage": "9 H atoms in the cell, or 15.5 on each nm². One goes under the face while the others stay on their sites.", "method": "Plane-wave PAW DFT in VASP 6.6.1, with its usual datasets at 450 eV. rev-vdW-DF2 made the structures, from the proposals of the learned potential PET-MAD. RPBE, BEEF-vdW and r²SCAN+rVV10 are single points on those, with all lengths scaled to each one's own lattice. The face is an ideal one, in a small cell with no other defect, and energies are electronic unless they say otherwise. The slab is Ir54, 11.1 Å thick with its lowest 18 atoms held, in a cell of 0.58 nm² by 24.6 Å. Its k-mesh is 3×3 for structures and 4×4 shifted for energies, which are extrapolated from a Gaussian smearing of 0.2 eV, and have a dipole correction. The slab's runs have no spin, and each state was tested for a magnet from one start in rev-vdW-DF2. Against rev-vdW-DF2's, lengths are +0.7% in RPBE, +0.6% in BEEF-vdW, -0.4% in r²SCAN+rVV10. A depth is measured from the surface that a ball of radius 4 Å traces as it rolls over the film's nuclei. An atom is on the face where that is negative, shallow down to 2.15 Å, and deep from there to 4.3 Å.", "search": "PET-MAD relaxed 64 layers on the lone atom's sites, and DFT 3 of them. The layer is the lowest whose atoms all stay apart and on the face. The atom that goes under is PET-MAD's most weakly bound, among those whose removal moves no other by over 0.9 Å, if there are any. PET-MAD relaxed 480 starts of that atom, on the face and under it, and found 100 minima that leave the other atoms on their sites. DFT relaxed the lowest few of each zone, and also started in up to three shallow holes where PET-MAD has no minimum. A zone's state is the lowest that ended there. Any structure in which whole planes of the film had slid was set aside, even if lower, since these values are for the unfaulted film. PET-MAD then tried 96 bands between near minima, and 48 pushes of the atom. A top is the highest saddle that DFT converged on the lowest route that was found between two states, and was followed down on both sides. A route may begin at any site on the face whose depth is less than −0.8 Å, since moves along the face are taken to be easier. A lower state or route may exist, and a hop this near the face needn't have the bulk's barrier.", "known_errors": ["Our check against measurements, mostly quoted ones, had only lone atoms in pure metals, with no halogen and only two on a lattice site. It added the interstitials' zero-point energies. For the deepest H's energy against the enthalpy of solution in the bulk, in 14 cases (H), rev-vdW-DF2 was off by a mean 0.11 eV (24% of their mean size), and by 21% in the changes between them, which met our mark. The first figure is 42% in RPBE, 52% in BEEF-vdW and 23% in r²SCAN+rVV10. For the face's state against the deepest, beside the enthalpy of segregation, in 15 cases (C, S, Si and H), rev-vdW-DF2 was off by a mean 0.29 eV (23% of their mean size), and by 56% in the changes between them, which missed our mark. The first figure is 25% in RPBE, 25% in BEEF-vdW and 30% in r²SCAN+rVV10. Those on a lattice site were off by 0.70 eV (50%) and 0.75 eV (79%), against measurements that we had marked beforehand as weak.", "For the barriers against measured ones, most of which are of diffusion in the bulk and were set beside the inner hop's, in 15 cases (C, H, N and O), rev-vdW-DF2 was off by a mean 0.24 eV (18% of their mean size), and by 34% in the changes between them, which missed our mark. The first figure is 17% in RPBE, 19% in BEEF-vdW and 19% in r²SCAN+rVV10.", "In random samples, the differences between a case's states and tops moved by a mean 0.01 eV (1% of their mean size) and at most 0.10 eV, in 174 cases, with two more k-points each way in rev-vdW-DF2. Lone atoms' formation energies then moved by a mean 0.01 eV (1% of their mean size) and at most 0.14 eV, in 171 cases. The Bader charges' grid wasn't tested.", "Our DFT code, a second code with its own datasets, differed on the energies between states and tops by a mean 0.02 eV (1% of their mean size) and at most 0.14 eV, in 122 cases, and in r²SCAN+rVV10 by a mean 0.02 eV (1% of their mean size) and at most 0.15 eV, in 122 cases. It didn't repeat the formation energies.", "On lattice sites, a larger slab moved those differences in rev-vdW-DF2 by a mean 0.11 eV (13% of their mean size) and at most 0.53 eV, in 18 cases, and the formation energies by a mean 0.09 eV (5% of their mean size) and at most 0.59 eV, in 20 cases.", "Between the atoms, a larger slab moved those differences in rev-vdW-DF2 by a mean 0.08 eV (4% of their mean size) and at most 0.37 eV, in 9 cases, and the formation energies by a mean 0.05 eV (4% of their mean size) and at most 0.20 eV, in 9 cases.", "With three times the starts, on the same potential, 1 of 119 states and 1 of 15 tops were new or over 0.05 eV lower."], "states": {"on the face": {"mean_formation_energy_eV": {"from": "½ H2, in the gas", "rev-vdW-DF2": -0.38, "RPBE": -0.24, "BEEF-vdW": -0.19, "r²SCAN+rVV10": -0.46, "range": "0.27 eV, 85% of their mean size", "signs": "agree"}, "in_rev-vdW-DF2": {"depth_Å": -1.6, "height_over_the_clean_face's_outermost_atoms_Å": 1.62, "nearest_neighbours_Å": {"Ir": [1.6]}, "nearest_other_guest_Å": 2.42, "bader_charge_e": -0.03, "largest_move_of_a_film_atom_Å": 0.09, "strain_energy_of_the_film_without_its_guests_on_the_structures_mesh_eV": 0.15, "wavenumbers_cm-1": "459 563 2126", "it_and_its_neighbours_Å": "H 0.00 0.00 1.62; Ir 0.02 -0.05 0.02; H 2.71 3.11 1.01; H 1.11 -2.22 1.65; H -1.34 3.91 1.01; H 2.74 -0.03 1.63; H -3.81 -2.14 1.63; H -1.38 -2.04 1.63; H -2.70 1.51 1.06; H 1.03 2.19 1.64"}}, "shallow": {"energy_over_that_on_the_face_eV": {"rev-vdW-DF2": 1.09, "RPBE": 0.99, "BEEF-vdW": 1.01, "r²SCAN+rVV10": 1.11, "range": "0.12 eV, 11% of their mean size", "signs": "agree"}, "in_rev-vdW-DF2": {"depth_Å": 0.34, "height_over_the_clean_face's_outermost_atoms_Å": -0.52, "nearest_neighbours_Å": {"Ir": [1.79, 1.79, 1.82]}, "nearest_other_guest_Å": 2.25, "bader_charge_e": -0.06, "largest_move_of_a_film_atom_Å": 0.22, "strain_energy_of_the_film_without_its_guests_on_the_structures_mesh_eV": 0.61, "wavenumbers_cm-1": "709 1006 1109", "it_and_its_neighbours_Å": "H 0.00 0.00 -0.52; Ir -1.39 0.90 0.16; Ir -0.02 -1.65 0.19; Ir 1.43 0.91 0.15; H 1.39 -0.80 1.06; H 3.84 1.08 1.65; H -2.71 0.02 1.06; H 1.38 -3.88 1.62; H -1.13 1.13 1.72; H 1.37 1.23 1.72; H -4.07 -2.34 1.08; H -0.37 -1.73 1.75"}}, "deep": {"energy_over_that_on_the_face_eV": {"rev-vdW-DF2": 1.34, "RPBE": 1.25, "BEEF-vdW": 1.28, "r²SCAN+rVV10": 1.39, "range": "0.14 eV, 11% of their mean size", "signs": "agree"}, "in_rev-vdW-DF2": {"depth_Å": 3.29, "height_over_the_clean_face's_outermost_atoms_Å": -3.37, "nearest_neighbours_Å": {"Ir": [1.9, 1.95, 1.95, 2.02, 2.02, 2.04]}, "nearest_other_guest_Å": 4.66, "bader_charge_e": 0.0, "largest_move_of_a_film_atom_Å": 0.12, "strain_energy_of_the_film_without_its_guests_on_the_structures_mesh_eV": 0.37, "wavenumbers_cm-1": "388 415 542", "it_and_its_neighbours_Å": "H 0.00 0.00 -3.37; Ir 0.01 1.58 -4.41; Ir -1.40 -0.85 -4.43; Ir 1.41 -0.85 -4.42; Ir 1.40 0.78 -2.13; Ir -1.39 0.78 -2.12; Ir 0.01 -1.64 -2.15; H 1.32 0.76 1.03; H -0.28 -4.51 1.67; H -2.73 1.58 1.03; H 1.37 -2.38 1.66; H -1.09 2.60 1.66; H 1.36 2.75 1.66; H -4.06 -0.84 1.11; H -0.37 -0.21 1.67"}}}, "barriers": {"rates": "By transition-state theory for one atom, at kT/h over the highest in free energy of the top and the two states, with no tunnelling or count of equivalent paths. Only that atom vibrates, harmonically and as in rev-vdW-DF2, with modes under 50 cm⁻¹ raised to that. At a top it has the two modes across its own motion.", "°C": [200, 300, 400], "from the face to the shallow state": {"route": "PET-MAD's route has 1 saddle. DFT tried the tops of 3 routes.", "inward": {"barrier_eV": {"rev-vdW-DF2": 1.09, "RPBE": 0.99, "BEEF-vdW": 1.01, "r²SCAN+rVV10": 1.11, "range": "0.12 eV, 11% of their mean size"}, "rev-vdW-DF2_zero_point_change_to_the_top_eV": -0.06, "rev-vdW-DF2_prefactor_at_300_°C_per_s": "7.1e+12", "log10_rate_constant_per_s": {"rev-vdW-DF2": [1.5, 3.6, 5.0], "RPBE": [2.6, 4.4, 5.8], "BEEF-vdW": [2.3, 4.2, 5.6], "r²SCAN+rVV10": [1.3, 3.4, 4.8], "range": [1.3, 1.0, 1.0]}}, "outward": {"barrier_eV": {"rev-vdW-DF2": 0.0, "RPBE": 0.0, "BEEF-vdW": 0.0, "r²SCAN+rVV10": 0.01, "range": "0.01 eV, of values near zero"}, "rev-vdW-DF2_zero_point_change_to_the_top_eV": -0.04, "rev-vdW-DF2_prefactor_at_300_°C_per_s": "9.9e+12", "log10_rate_constant_per_s": {"rev-vdW-DF2": [13.0, 13.1, 13.1], "RPBE": [13.0, 13.1, 13.1], "BEEF-vdW": [13.0, 13.1, 13.1], "r²SCAN+rVV10": [13.0, 13.1, 13.1], "range": [0.0, 0.0, 0.0]}}, "top_in_rev-vdW-DF2": {"depth_Å": 0.33, "height_over_the_clean_face's_outermost_atoms_Å": -0.5, "nearest_neighbours_Å": {"Ir": [1.78, 1.79, 1.82]}, "nearest_other_guest_Å": 2.31, "bader_charge_e": -0.06, "largest_move_of_a_film_atom_Å": 0.24, "strain_energy_of_the_film_without_its_guests_on_the_structures_mesh_eV": 0.62, "wavenumbers_cm-1": "1023 1082", "it_and_its_neighbours_Å": "H 0.00 0.00 -0.50; Ir -0.03 -1.64 0.21; Ir -1.39 0.92 0.16; Ir 1.43 0.93 0.13; H 1.37 -0.93 1.10; H 3.83 1.09 1.65; H -2.72 0.05 1.05; H 1.37 -3.88 1.62; H -1.13 1.15 1.72; H 1.38 1.19 1.71; H -4.08 -2.32 1.08; H -0.42 -1.70 1.76"}, "minima_on_its_two_sides_in_rev-vdW-DF2": {"outer": {"is": "shallow", "depth_Å": 0.27, "eV_against_the_top_on_the_structures_mesh": -0.03}, "inner": {"is": "shallow", "depth_Å": 0.34, "eV_against_the_top_on_the_structures_mesh": 0.0}}}, "from the shallow state to the deep state": {"route": "PET-MAD had no route, so DFT searched from the straight line between the two states.", "inward": {"barrier_eV": {"rev-vdW-DF2": 0.55, "RPBE": 0.53, "BEEF-vdW": 0.52, "r²SCAN+rVV10": 0.56, "range": "0.04 eV, 7% of their mean size"}, "rev-vdW-DF2_zero_point_change_to_the_top_eV": 0.04, "rev-vdW-DF2_prefactor_at_300_°C_per_s": "8.8e+12", "log10_rate_constant_per_s": {"rev-vdW-DF2": [6.7, 7.8, 8.6], "RPBE": [6.9, 8.0, 8.7], "BEEF-vdW": [7.0, 8.1, 8.8], "r²SCAN+rVV10": [6.6, 7.7, 8.5], "range": [0.4, 0.4, 0.3]}}, "outward": {"barrier_eV": {"rev-vdW-DF2": 0.29, "RPBE": 0.26, "BEEF-vdW": 0.25, "r²SCAN+rVV10": 0.27, "range": "0.04 eV, 15% of their mean size"}, "rev-vdW-DF2_zero_point_change_to_the_top_eV": 0.13, "rev-vdW-DF2_prefactor_at_300_°C_per_s": "3.7e+12", "log10_rate_constant_per_s": {"rev-vdW-DF2": [8.1, 8.9, 9.4], "RPBE": [8.5, 9.1, 9.6], "BEEF-vdW": [8.6, 9.2, 9.7], "r²SCAN+rVV10": [8.4, 9.1, 9.5], "range": [0.5, 0.3, 0.3]}}, "top_in_rev-vdW-DF2": {"depth_Å": 2.13, "height_over_the_clean_face's_outermost_atoms_Å": -2.17, "nearest_neighbours_Å": {"Ir": [1.7, 1.7, 1.71]}, "nearest_other_guest_Å": 3.55, "bader_charge_e": -0.12, "largest_move_of_a_film_atom_Å": 0.14, "strain_energy_of_the_film_without_its_guests_on_the_structures_mesh_eV": 0.71, "wavenumbers_cm-1": "1699 1716", "it_and_its_neighbours_Å": "H 0.00 0.00 -2.17; Ir 1.47 0.85 -2.16; Ir -1.47 0.86 -2.15; Ir 0.00 -1.71 -2.18; H 1.32 0.81 1.02; H -0.29 -4.48 1.66; H -2.75 1.61 1.03; H 1.35 -2.35 1.66; H -1.10 2.61 1.67; H 1.34 2.78 1.67; H -4.08 -0.80 1.11; H -0.36 -0.17 1.66"}, "minima_on_its_two_sides_in_rev-vdW-DF2": {"outer": {"is": "shallow", "depth_Å": 1.68, "eV_against_the_top_on_the_structures_mesh": -0.26}, "inner": {"is": "deep", "depth_Å": 3.31, "eV_against_the_top_on_the_structures_mesh": -0.33}}}}, "doubts": ["Some of these results are doubtful; see the notes after them."], "notes_on_the_results": {"doubts": ["The top before the shallow state isn't on PET-MAD's lowest route, which gave none in DFT, so it may be too high. Its highest saddle lay under one of the two states.", "The top before the shallow state is mainly a motion of other atoms than the one that goes in, so its prefactors are rough."]}, "run_times": ["rev-vdW-DF2 single points on a crystal at several volumes in VASP (1 atoms): 359 s on 16 vCPUs (AMD EPYC).", "RPBE single points on a crystal at several volumes in VASP (1 atoms): 35 s on 16 vCPUs (AMD EPYC).", "BEEF-vdW single points on a crystal at several volumes in VASP (1 atoms): 226 s on 16 vCPUs (Intel Xeon).", "r²SCAN+rVV10 single points on a crystal at several volumes in VASP (1 atoms): 80 s on 16 vCPUs (AMD EPYC).", "a search with the learned potential PET-MAD, 8 runs (54 to 63 atoms): 24 to 2,402 s each on 16 vCPUs (AMD EPYC, Intel Xeon).", "rev-vdW-DF2 relaxation of a slab in VASP, with the learned potential PET-MAD choosing the steps, 20 runs (54 to 63 atoms): 878 to 3,045 s each on 16 vCPUs (AMD EPYC, Intel Xeon).", "rev-vdW-DF2 single point on a slab in VASP, with Bader's charges by critic2, 10 runs (54 to 63 atoms): 403 to 785 s each on 16 vCPUs (AMD EPYC, Intel Xeon).", "RPBE, BEEF-vdW and r²SCAN+rVV10 single points on a slab in VASP, 6 runs (54 to 63 atoms): 1,717 to 2,802 s each on 16 vCPUs (AMD EPYC, Intel Xeon).", "rev-vdW-DF2 test for spin in VASP (54 atoms): 1,408 s on 16 vCPUs (AMD EPYC).", "rev-vdW-DF2 test for spin, force constants of a guest, and single point without it in VASP, 5 runs (63 atoms): 2,201 to 4,064 s each on 16 vCPUs (AMD EPYC, Intel Xeon).", "rev-vdW-DF2 search for a saddle in VASP, with the learned potential PET-MAD choosing the steps, 3 runs (63 atoms): 1,598 to 2,611 s each on 16 vCPUs (AMD EPYC, Intel Xeon).", "rev-vdW-DF2 relaxations from a saddle's two sides in VASP, with the learned potential PET-MAD choosing the steps, 2 runs (63 atoms): 1,474 to 2,420 s each on 16 vCPUs (AMD EPYC).", "rev-vdW-DF2 band between two minima in VASP, with the learned potential PET-MAD choosing the steps (63 atoms): 7,328 s on 32 vCPUs (Intel Xeon).", "rev-vdW-DF2 relaxation of a molecule, and its single points in four functionals, in VASP (2 atoms): 132 s on 16 vCPUs (AMD EPYC)."]}